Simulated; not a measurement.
{"property": "binding of a point defect to a dislocation", "host": "Si", "host_structure": "diamond-cubic", "dislocation": "Frank partial of interstitial type", "burgers_vector": "1/3⟨111⟩, 3.14 Å long", "line": "⟨110⟩", "fault_plane": "{111}", "form": "5/7 ring, with every atom fourfold (rings as seen along the line)", "defect": "interstitial C", "series": ["Interstitials at the Frank partial of interstitial type in Si, by defect", "Interstitial C at the dislocations of Si, by dislocation", "Interstitial C at the Frank partial of interstitial type in diamond-cubic elements, by host"], "definition": "The defect's energy in the perfect crystal less that at its best place found at the core, each over the same cell without it, so that a positive value means attraction. The defect is defined by the atoms added and removed, and may take any shape. The main value has the Fermi level at the middle of each method's own gap, and on each side the charge that HSE06 makes stable there, among those found. The cores' own bands keep their filling.", "cell": "A periodic cell of 624 atoms, 15.4 Å long along the line, has two straight dislocations of opposite sign, joined by a ribbon of extrinsic stacking fault. Each lies 19 Å from the nearest other, and the cell was strained to cancel its mean stress, except along the line. One dislocation takes the defect.", "method": "Plane-wave PAW DFT in our DFT code, at 0 K, with no vibrations or spin–orbit coupling. Every run has a cutoff of 330 eV (the middle of its fade, and below the program's default for many elements) and Gaussian smearing of 0.01 eV. r²SCAN relaxed the structures, at its own lattice. The values in HSE06 and a dielectric-dependent r²SCAN hybrid (8.5% exact exchange, which is 1/ε∞ in r²SCAN) are single points on those. Each supercell's energy follows our DFT code's search for lower electronic states, magnetic ones included. The reference is a perfect supercell of 576 atoms with the same length along the line. Forces are under 0.02 eV/Å, at the k-point (¼, ¼, ¼). Charged cells have Kumagai and Oba's correction, with r²SCAN's static permittivity (a mean of 11.7), and the two cells are aligned by the potential at the atoms farthest from the cores. A charge counts only where our own test finds its carriers bound to the defect, and not spread through the cell or along a core. A carrier that only a hybrid's own relaxation would trap is missed.", "search": "At the core the learned potential PET-MAD made 96 relaxations, from unlike hollows and other places and from random leaps. At each charge of the main search another learned potential relaxed 76 starts. In 48 more in all, the interstitial had changed places with a near atom. DFT relaxed 8 structures: the lowest of those, and at other charges its own lowest. The perfect crystal was searched likewise, with 6 in DFT.", "known_errors": "This kind of calculation missed its small check against measurements. In Si, r²SCAN binds neutral O 44% and neutral B 90% more strongly than measured, and neutral Au 53% more weakly, though measurements average over sites. A weaker check of sites, mostly against images of nitride alloys, passed with 9 of 10: in eight cases in GaN, AlN and diamond (four from one experiment) r²SCAN puts the solute on the observed side of the core, as its size alone would, and in GaN it picks the dislocation that gathers more Al, but not the one that gathers more Mg. Binding energies in other hosts, and the charge levels, are unchecked. In 15 repeats, a cell with 1.8 times the atoms changed r²SCAN's binding by 0.025 eV (3%) on average, and by up to 0.08 eV (20%) for a charged dopant in GaAs. In 5, a longer line changed it by 0.016 eV (1%) on average. In 29 random cases, two searches from different seeds, one twice as wide and neither with exchanges of atoms, gave main values within 0.05 eV in 25. For a vacancy and an interstitial in SiC they differed by 0.6 and 0.7 eV (19 and 66%). In 6 cases the energy at some charge differed by over 0.1 eV, so the other charges and the levels are less sure. On 67 bindings in 14 semiconductors, r²SCAN in VASP differed by 0.024 eV (2%) on average, and at most by 0.18 eV (43%), for Cu in InP. That leaves out five in which VASP ended in another spin state, and those in which it gave no value. In 58 tests of r²SCAN, PBEsol and RPBE on small cells, these settings gave forces within 0.5% of those at 600 eV with the default cores.", "charge": {"at_the_core": 0, "in_the_perfect_crystal": 0}, "binding_energy_eV": {"r²SCAN": 2.61, "HSE06": 2.7, "dielectric-dependent r²SCAN hybrid": 2.63}, "agreement": "All find attraction. They span 0.09 eV, or 3% of their mean size.", "by_charge": {"+2": {"r²SCAN at the core": "leaves holes in a band", "r²SCAN in the perfect crystal": "not calculated"}, "+1": {"r²SCAN at the core": "leaves holes in a band", "r²SCAN in the perfect crystal": "3 Si at 1.76–1.85 Å, 1.0 μB"}, "0": {"r²SCAN at the core": "4 Si at 1.87–1.91 Å, 0.0 μB", "r²SCAN in the perfect crystal": "3 Si at 1.73–1.81 Å, 0.0 μB", "binding_eV": {"r²SCAN": 2.61, "HSE06": 2.7}}, "−1": {"r²SCAN at the core": "not calculated", "r²SCAN in the perfect crystal": "3 Si at 1.76–1.80 Å, 1.0 μB"}, "−2": {"r²SCAN at the core": "leaves electrons in a band", "r²SCAN in the perfect crystal": "leaves electrons in a band"}}, "charge_levels": {"about": "Transitions between the charges that count, in eV above the perfect crystal's valence edge, so with no shallow, hydrogen-like ones. HSE06 has only the charges that r²SCAN makes stable, or nearly so, in or near its gap, at the core or in the crystal. The core's are given only within the window in which the clean core stays neutral, as judged by the clean array's bands and by opening a bond to trap two carriers.", "r²SCAN": {"crystal's_gap": 0.77, "in_the_perfect_crystal": {"+1/0": 0.12, "0/−1": 0.69}, "window": [0.16, 0.42], "at_the_core": "none found", "binding_eV_with_the_Fermi_level_at_the_window's_ends": [2.61, 2.61]}, "HSE06": {"crystal's_gap": 1.15, "in_the_perfect_crystal": {"+1/0": 0.32, "0/−1": 1.02}, "window": [0.19, 0.8], "at_the_core": "none found", "binding_eV_with_the_Fermi_level_at_the_window's_ends": [2.56, 2.7]}}, "by_place": {"about": "r²SCAN's binding at each unlike place that it relaxed, with the charge 0 there and in the perfect crystal.", "columns": ["x from the core's middle (Å)", "y", "the clean site's volume (% over the crystal's)", "nearest atoms", "binding (eV)"], "rows": [[1.0, 1.2, -4.4, "4 Si at 1.87–1.91 Å", 2.61], [-1.1, -0.1, 0.8, "4 Si at 1.90–1.95 Å", 2.49], [-3.4, -0.9, 4.8, "3 Si at 1.78–1.80 Å", 2.37], [0.7, 1.0, -4.4, "4 Si at 1.92–1.96 Å", 2.22], [3.1, 0.7, -7.8, "4 Si at 1.87–1.95 Å", 2.19]]}, "structures_in_r²SCAN": {"about": "Of the main states. Atoms are given in Å from the guest, with z along the line, and at the core y normal to {111}. The crystal's nearest neighbours are 2.36 Å apart. An interstitial's clean site is the six nearest atoms of the clean cell. A Löwdin charge depends on its basis, and suits only a comparison of the two places.", "clean_core": {"period_ang": 3.85, "in_7.70_ang_of_line": {"rings_of_3_4_5_or_7_atoms": {"5": 4, "7": 6}, "atoms_without_their_four_usual_neighbours": {}}, "shortest_and_longest_bonds_ang": {"Si–Si": [2.26, 2.54]}, "least_and_greatest_bond_angle_deg": [86, 133]}, "at_the_core": {"ang_from_the_core's_middle": 1.6, "side": "the extra half-plane's (compressed)", "clean_site's_Voronoi_volume_percent_over_the_crystal's": -4.4, "electron's_potential_energy_at_the_clean_site_over_the_far_atoms'_eV": 0.17, "nearest_atoms": "4 Si at 1.87–1.91 Å", "host_atoms_that_moved_over_0.3_bonds": 1, "Lowdin_charge_e": -0.91, "moment_added_to_the_cell_muB": 0.0, "atoms": ["C 0.00 0.00 0.00", "Si 1.79 -0.43 -0.36", "Si -1.54 -0.46 -0.99", "Si -0.63 -1.23 1.31", "Si -0.37 1.88 -0.05", "Si 1.93 -2.70 -0.42", "Si 2.98 0.30 1.49", "Si -0.28 -0.20 3.39", "Si -1.00 -1.80 -2.82", "Si -1.71 2.52 1.77", "Si -1.63 2.42 -2.01", "Si -2.80 -2.19 0.16", "Si 1.65 3.16 -0.18", "Si 0.78 -3.17 1.52", "Si 2.80 0.29 -2.30", "Si 2.01 -0.48 3.41", "Si 0.78 -3.26 -2.36", "Si 2.84 2.59 1.73"]}, "in_the_perfect_crystal": {"nearest_atoms": "3 Si at 1.73–1.81 Å", "host_atoms_that_moved_over_0.3_bonds": 0, "Lowdin_charge_e": -1.02, "moment_added_to_the_cell_muB": 0.0, "relaxation_volume_from_the_cell's_pressure_ang3": 7.9, "atoms": ["C 0.00 0.00 0.00", "Si -1.41 1.01 0.01", "Si 1.43 1.12 0.01", "Si -0.58 -1.72 0.00", "Si 0.29 -2.60 -1.97", "Si 2.55 0.59 -1.97", "Si 0.29 -2.59 1.98", "Si 2.54 0.60 1.98", "Si -2.20 1.56 -2.07", "Si -2.20 1.56 2.09", "Si 2.50 -1.76 -1.95", "Si 2.50 -1.76 1.96", "Si 1.24 3.57 0.01", "Si -2.95 -2.36 0.01", "Si -0.89 0.63 -3.81", "Si -0.89 0.63 3.83"]}}, "run_times": ["r²SCAN relaxation of the host alone in the dipole's cell, with a search for lower electronic states, in our DFT code (624 atoms): 403 s on 32 vCPUs (AMD EPYC).", "a search of a defect's sites and shapes, with the learned potential PET-MAD, 2 runs (576 to 624 atoms): 301 to 441 s each on 16 vCPUs (AMD EPYC).", "r²SCAN relaxation of the defect in the dipole's cell, with a search for lower electronic states, in our DFT code, 7 runs (625 atoms): 450 to 716 s each on 32 vCPUs (AMD EPYC).", "relaxations with a learned potential, and not DFT, 13 runs (577 to 625 atoms): 6 to 21 s each on one shared H100.", "r²SCAN relaxation of the defect in the dipole's cell, with a search for lower electronic states, in our DFT code (625 atoms): 60 s on one H100.", "r²SCAN relaxation of the host after the guest has left, in the dipole's cell, with a search for lower electronic states, in our DFT code (624 atoms): 506 s on 32 vCPUs (AMD EPYC).", "r²SCAN relaxation of the host after the guest has left, in the dipole's cell, with a search for lower electronic states, in our DFT code (624 atoms): 30 s on one H100.", "HSE06 single point of the defect in the dipole's cell, with a search for lower electronic states, in our DFT code (625 atoms): 48 s on one H200.", "HSE06 single point of the host alone in the dipole's cell, with a search for lower electronic states, in our DFT code (624 atoms): 51 s on one H200.", "r²SCAN relaxation of carriers that the clean core traps, in the dipole's cell, with a search for lower electronic states, in our DFT code, 2 runs (624 atoms): 420 to 443 s each on 32 vCPUs (AMD EPYC).", "dielectric-dependent r²SCAN hybrid single point of the defect in the dipole's cell, with a search for lower electronic states, in our DFT code (625 atoms): 70 s on one H100.", "dielectric-dependent r²SCAN hybrid single point of the host alone in the dipole's cell, with a search for lower electronic states, in our DFT code (624 atoms): 70 s on one H100.", "r²SCAN relaxation of the host alone in the perfect supercell, with a search for lower electronic states, in our DFT code (576 atoms): 321 s on 32 vCPUs (AMD EPYC).", "r²SCAN relaxation of the defect in the perfect supercell, with a search for lower electronic states, in our DFT code, 6 runs (577 atoms): 381 to 2,068 s each on 32 vCPUs (AMD EPYC).", "HSE06 single point of the defect in the perfect supercell, with a search for lower electronic states, in our DFT code (577 atoms): 52 s on one H100.", "HSE06 single point of the host alone in the perfect supercell, with a search for lower electronic states, in our DFT code (576 atoms): 47 s on one H100.", "HSE06 single point of the defect in the perfect supercell, with a search for lower electronic states, in our DFT code, 2 runs (577 atoms): 48 to 49 s each on one H200.", "dielectric-dependent r²SCAN hybrid single point of the defect in the perfect supercell, with a search for lower electronic states, in our DFT code (577 atoms): 63 s on one H200.", "dielectric-dependent r²SCAN hybrid single point of the host alone in the perfect supercell, with a search for lower electronic states, in our DFT code (576 atoms): 56 s on one H200."]}